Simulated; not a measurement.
{"property": "migration barrier of a dopant or an impurity", "host": "WSe2", "host_structure": "bulk 2H", "guest": "La", "defect": "interstitial La", "charge": 3, "unpaired_electrons": 0, "choice_of_charge": "Only this charge was tried. It needn't be the stable one at a given Fermi level.", "definition": "The highest point of the lowest path that was found on which the guest can travel without end in at least one direction, counted from the defect's lowest form (a form is a relaxed local minimum), at a fixed charge and spin. As for diffusion in equilibrium, the path needn't pass through that form, though a guest that starts there has to get out of it first. The guest may take a host atom's site while that atom stays beside it (within 3.3 Å for the lowest form, unless the path has a lower one, and about 4.7 Å on the way, or 0.3 Å more in the larger cell). It leaves out the energy to form the defect, and any trapping at others.", "method": "Plane-wave PAW DFT in our DFT code, on the host's measured lattice (Schutte et al., 1987, doi:10.1016/0022-4596(87)90057-0), with the supercell fixed and all atoms free, but for one far atom in each layer, whose two coordinates along the layer were fixed to keep the layers in register. Forms were relaxed from many starts and joined by climbing-image elastic bands, in r²SCAN at 420 eV, in 72 sites with one mean-value k-point. The search then went on from its low forms and hops in 192 sites with one mean-value k-point. In all it took 54 relaxations and 21 bands in r²SCAN. r²SCAN's barrier is from single points on the deciding structures, at 520 eV with 2×2×2 k-points. HSE06's adds to each of those the change from r²SCAN to HSE06 in the 72-site cell, where both relaxed the forms and the bands. HSE06 had no search of its own. The barrier has no spin polarisation. Single points at 420 eV, with the searches' k-points, then tested the lowest form and the highest saddle against r²SCAN's triplet and, if that lay under 2.5 eV above, against a start with opposite spins. Warnings about magnetism can come from those. A charged cell has a uniform background, and no correction, which would nearly cancel in a barrier. There is no zero-point, thermal, spin–orbit or added dispersion term.", "known_errors": "Against measured barriers of interstitials, r²SCAN missed 13 in covalent semiconductors, mostly silicon, by 0.11 eV on average (at worst 0.75 too low); 5 of H, Li and He in TiO₂, SnO₂ and In₂O₃ by 0.42 eV on average (at worst 1.15 too low); and 10 loosely measured ones, most in nitrides, by 0.43 eV on average (at worst 1.15 too low). HSE06 did about as well. None was of a halogen or in HfO₂, ZrO₂ or Al₂O₃, and a measured barrier can include trapping or be along a harder direction. The search can miss a lower form or path. A second one, with other random starts and twice the effort, moved 3 of 97 barriers by over 0.1 eV. VASP, on the same structures, came within 0.02 eV of 18 r²SCAN barriers of closed-shell defects in hosts with a gap, on average, and 0.11 at worst.", "doubts": ["Some of these results are doubtful; see the notes after them."], "migration_barrier_eV": {"r2SCAN": 1.72, "HSE06": 1.76}, "r2SCAN_barrier_is_for_travel": "within the (0 0 1) plane", "directions": {"about": "These are r²SCAN's as relaxed, and those by extent count from form A. Directions and planes are in the conventional cell, and stand for their equivalents, which together may span more dimensions than one path does. All but the lowest had a lighter search, and so are upper bounds.", "r2SCAN_barriers_by_extent_of_travel_eV": {"within the (0 0 1) plane": 1.72}}, "path": {"about": "Structures and energies here are r²SCAN's as relaxed, before the final single points, and energies count from form A. A letter stands for all of a form's copies by symmetry, and a hop may be taken either way. Up to five of the lowest forms are listed, with those on the path. Other atoms than those named may lie well off their sites.", "forms": {"A": {"r2SCAN_energy_eV": 0.0, "is": "La between the sites. Nearest to the guest are 6 Se at 2.75 to 2.76 Å."}, "B": {"r2SCAN_energy_eV": 7.35, "is": "La 0.9 Å from a site of W, with a displaced W atom 2.5 Å from it. Nearest to the guest are 2 W at 2.53 to 2.69 Å, 2 Se at 2.68 Å, 2 Se at 2.95 Å and 2 W at 3.11 to 3.14 Å."}, "C": {"r2SCAN_energy_eV": 7.5, "is": "La 0.9 Å from a site of W, with a displaced W atom 2.5 Å from it. Nearest to the guest are 2 W at 2.53 to 2.70 Å, 2 Se at 2.68 Å, 2 Se at 2.95 Å and 2 W at 3.12 to 3.14 Å."}}, "hops": [{"hop": 1, "between": ["A", "A"], "largest_moves": "La by 3.3 Å", "r2SCAN_energies_along_it_eV": [0.0, 0.2, 0.76, 1.72, 1.12, 0.49, 0.07, 0.0], "is_the_highest": true}], "a_sequence_of_hops_that_repeats": [1], "at_the_highest_saddle": "Nearest to the guest are 2 Se at 2.60 Å and 4 Se at 3.00 Å."}, "r2SCAN_as_relaxed_by_sites_in_the_supercell_eV": {"72": 2.1, "192": 1.72, "72, for the larger cell's form and saddle": 2.1}, "structures": {"about": "The cells are the host's measured ones. The atoms are those within 4.5 Å of the guest, in Å from it, as r²SCAN relaxed them. The saddle needn't lie beside the lowest form.", "space_group": "P6_3/mmc (194)", "conventional_cell_ang": [[3.282, 0.0, 0.0], [-1.641, 2.842, 0.0], [0.0, 0.0, 12.96]], "supercell_ang": [[13.128, 0.0, 0.0], [-6.564, 11.369, 0.0], [0.0, 0.0, 25.92]], "lowest_form": ["La 0.00 0.00 0.00", "Se 0.01 -2.06 -1.82", "Se -1.78 1.04 -1.82", "Se 0.00 2.07 1.82", "Se -1.78 -1.03 1.83", "Se 1.79 -1.03 1.82", "Se 1.79 1.04 -1.82", "W -1.65 -0.95 -3.39", "W 1.67 -0.95 -3.39", "W -1.65 0.96 3.39", "W 0.01 -1.91 3.39", "W 0.01 1.92 -3.39", "W 1.66 0.96 3.39", "Se -3.29 -1.89 -1.69", "Se -3.29 1.90 1.70", "Se 0.00 -3.80 1.70", "Se 3.30 -1.89 -1.69", "Se 0.01 3.81 -1.69", "Se 3.30 1.90 1.70"], "highest_saddle": ["La 0.00 0.00 0.00", "Se -1.17 -0.68 2.22", "Se 1.17 0.68 -2.22", "Se 0.72 2.30 1.78", "Se 2.36 -0.53 1.78", "Se -0.72 -2.30 -1.78", "Se -2.36 0.53 -1.78", "W 0.71 0.41 3.49", "W -0.71 -0.41 -3.49", "Se -2.54 2.26 1.77", "Se 0.69 -3.33 1.77", "Se -0.69 3.33 -1.77", "Se 2.54 -2.26 -1.77"]}, "notes_on_the_results": {"doubts": ["r²SCAN's barrier changed by -0.38 eV from the smaller supercell to the larger, so it may not be converged in the cell's size. The larger has twice as many layers but is only 15% wider, so the guest is hardly more dilute along them."]}, "warnings_in_any_run_including_those_set_aside": {"cutoff_below_recommended": "The cutoff of 420 eV is below the recommended 500 eV.", "neb_end_point": "The last end point has a residual force of 0.108 eV/Å, so the barrier from this end point is underestimated.", "neb_electronic_states": "The barrier may be based on energies from two different electronic states.", "barrier_in_doubt": "The path is highest at an end point, so it has no barrier, to the accuracy of force_tolerance.", "lost_moment": "An atom or the cell lost its initial magnetic moment."}, "run_times": ["a first look at one charge, with several r²SCAN relaxations side by side, in our DFT code (73 atoms): 347 s on 16 vCPUs (AMD EPYC).", "a stretch of the search, which is many r²SCAN relaxations and elastic bands, in our DFT code (73 atoms): 6,082 s on 16 vCPUs (AMD EPYC).", "r²SCAN single point, in our DFT code, 2 runs (73 atoms): 36 to 37 s each on 16 vCPUs (AMD EPYC).", "a stretch of the search, which is many r²SCAN relaxations and elastic bands, in our DFT code (193 atoms): 4,990 s on 32 vCPUs (AMD EPYC).", "r²SCAN single point, at the higher cutoff and on the finer mesh, in our DFT code, 2 runs (193 atoms): 577 to 588 s each on 16 vCPUs (AMD EPYC).", "relaxations in r²SCAN and then in HSE06, in our DFT code (73 atoms): 159 s on 16 vCPUs (AMD EPYC).", "elastic bands in r²SCAN and then in HSE06, with their ends' relaxations, in our DFT code (73 atoms): 979 s on 16 vCPUs (AMD EPYC).", "HSE06 single point, in our DFT code (73 atoms): 116 s on 16 vCPUs (AMD EPYC).", "r²SCAN single points that test a closed shell against spin-polarised states, in our DFT code (193 atoms): 691 s on 32 vCPUs (AMD EPYC).", "r²SCAN and HSE06 single points that test a closed shell against spin-polarised states, in our DFT code, 2 runs (73 atoms): 673 to 779 s each on 16 vCPUs (AMD EPYC)."]}